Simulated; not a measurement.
{"formula": "GeSi", "space_group": "F-43m", "property": "point defect", "of": {"defect": "Ru on Ge's site"}, "method": {"name": "r²SCAN supercell at one k-point, searched from several starting structures in PBEsol, corrected for its size, and set against HSE06's band edges, with the energies of the states that are stable or nearly so from a larger supercell of 128 atoms", "program": "VASP 6.6.1, with our DFT code for the band edges and the permittivity, and pydefect 0.10.1 for the correction", "known_error": "Twenty-nine levels of Ti to Cu, nearly all in tetrahedral semiconductors, were 0.2 eV from measured ones on average, but both in gaps of over 3.5 eV were 0.8 too high; formation energies were 0.5 eV off for Schottky and Frenkel pairs, nearly all in halides, and a like calculation of neutral oxygen vacancies was 0.8 eV off; those tests had no larger supercell and no 4d or 5d guest."}, "notes": ["Only the nearest neighbours are listed, so longer bonds may be left out."], "caution": "Some of these results are doubtful; see the notes after them.", "structure": {"cell": {"a": 5.545}, "sites": [["Ge", "4a", 0, 0, 0], ["Si", "4c", 0.25, 0.25, 0.25]], "relaxed_in": "r²SCAN", "starting_structure": "a calculated one from the Materials Project"}, "values": {"host_band_gap_eV": 1.1, "stable_charges": [0, -1], "further_charges_may_be_stable": true, "transition_levels": [{"charges": "0/-1", "above_valence_band_eV": 0.83, "below_conduction_band_eV": 0.27}], "formation_energy_with_fermi_level_at_valence_band_top_eV": {"0": 2.44, "-1": 3.27, "-2": 4.39, "-3": 6.04}, "formation_energy_with_fermi_level_in_mid_gap_eV": 2.44, "growth_for_these_energies": {"favours_the_defect": "most", "chemical_potentials_from_elements_at_0_K_eV": {"Ru": -1.7, "Ge": 0.0}, "in_equilibrium_with": ["the phases into which the crystal would decompose, in its place", "elemental Ge", "elemental Si", "solid RuSi₂ from the Materials Project"]}, "unpaired_electrons": {"0": 0, "-1": 1}, "capture_of_a_carrier": {"charge_before": -1, "captures": "hole", "zero_phonon_line_eV": 0.83, "relaxation_energy_eV": 0.21, "mean_phonon_energy_meV": 30, "huang_rhys_factor": 7.1, "classical_barrier_to_nonradiative_capture_eV": 0.44, "emission_peak_if_radiative_eV": 0.62, "emission_width_at_300_K_eV": 0.26}}, "ground_state": {"method": "r²SCAN", "program": "our DFT code", "energy_above_hull_meV_per_atom": 13, "magnetic_order": "none"}, "notes_on_the_results": {"notes": ["Charges from 0 to −4 were calculated, in a supercell of 54 atoms whose images lie 11.8 Å apart. There, at one mean-value k-point, away from Γ, VASP relaxed 16 defect structures with PBEsol, and then, with r²SCAN, the best at each charge that the defect held. A relaxation stops, often at its first step in the second functional, once it is predicted to gain under 4 meV more in the first or 8 meV in the second, and that gain is counted. One that runs out of steps may have up to 50 meV left. The size correction (after Kumagai and Oba) uses a static permittivity of 13.0.", "Aligned by the mean electrostatic potential, HSE06's valence-band top lies 0.20 eV below r²SCAN's, and its conduction-band bottom 0.13 eV above r²SCAN's, whose gap is 0.78 eV with the supercell's settings. Unless it is said below, a deep level stays put while those edges move, so its depth changes by that edge's shift.", "With r²SCAN, VASP also relaxed the states that are stable or nearly so in a larger supercell, of 128 atoms whose images lie 15.7 Å apart, and corrected them likewise. That changed their energies by −0.01 eV at 0, +0.12 eV at −1 and +0.23 eV at −2. The results include those changes, while the structures, the relaxation that follows a capture and any other state's energy are the first cell's. Counting from the valence-band top, the first cell alone gave (0/−1) at 0.71 eV; (−1/−2) at 1.01 eV. A still larger cell might move (0/−1) by up to as much again, either way.", "At a charge of −1, with one unpaired electron and 50% of the atoms' spin on one Ru, it has 4 Si at 2.30 Å, where Ge had 4 Si at 2.40 Å. At a charge of 0, it has 4 Si at 2.33 Å, where Ge had 4 Si at 2.40 Å.", "These energies put the crystal 13 meV per atom above its competing phases of other formulas, which is within the functional's error, so it is taken as level with them, which narrows the chemical potentials' range or fixes them.", "At a charge of −1 the defect can capture a hole from the valence-band top, which frees 0.83 eV. The atoms then move, by 2.8 amu^½ Å in mass-weighted distance, and give 0.21 eV to phonons, so the emission peaks at 0.62 eV. By the forces that set off that motion, the phonons' mean energy is 30 meV, and so the Huang–Rhys factor is 7.1. That makes the band 0.19 eV wide at half its height in the cold, and 0.26 eV at 300 K. The two states' parabolas cross 0.44 eV up, which is the classical barrier to capture without light. Any error in HSE06's gap passes into these energies. Stiff modes rule the phonons' mean energy, so the Huang–Rhys factor is a lower bound. This isn't the light of a transition within Ru's own d or f shells, which wasn't calculated. In our tests in GaN, this method's emission peaks were 0.15 to 0.9 eV too low.", "Where Ru has a partly filled d or f shell, its levels are less sure, since r²SCAN misplaces such a shell. No run was made at a positive charge, since the search stops where PBEsol shows no level of the defect's own for more holes, so such a state isn't ruled out.", "With the Fermi level at the valence-band top, the formation energy is 8.46 eV at a charge of −4. By these runs that charge is never stable, and in a larger cell the defect may not keep it.", "Another form of this crystal is 5 meV per atom lower, so this one may be unstable to a distortion that this supercell can't hold.", "The functionals r²SCAN and HSE06 agree that this defect can turn negative (an acceptor level), and that it is stable at a charge of 0 and −1. A level counts here however deep it is, and needn't dope the crystal. Further charges may be stable in each. The one level that can be compared is (0/−1): r²SCAN and HSE06 put it 75% and 82% of the way up their gaps, and differ by 7% of the gap. These results aren't independent: the hybrid starts from r²SCAN's structures and spins and tries no other charge, and r²SCAN takes HSE06's band edges. The defect wasn't calculated in DD-RSH-CAM.", "Across a series of dopants on Ge's site in this crystal, r²SCAN, HSE06 and DD-RSH-CAM mostly agree on the trend of the levels that all three give as values. Among 18 dopants, 131 pairs of those levels have the same charges and lie at least 5% of the gap apart in some functional, and all three put 125 of these pairs in the same order. That leaves out any level that one of them doesn't settle, on which they may agree less. On whether a dopant can turn positive, negative, both or neither anywhere in the gap, they agree for 22 of the 24 whose stable charges all three give.", "The remaining notes are on the crystal's structure and ground state.", "At its size, the gap in r²SCAN is typically 20 to 40% too narrow, by our tests, and can be under half the real one."]}, "run_times": {"this_property": ["Our DFT code, r²SCAN single point (2 atoms, 6×6×6 k-mesh): 2 s on 4 vCPUs (AMD EPYC 9R05).", "Our DFT code, HSE06 single point with band energies (2 atoms, 7×7×7 k-mesh, bands at 3 k-points): 6 s on 16 vCPUs (AMD EPYC).", "Our DFT code, r²SCAN single point with band energies (2 atoms, 432 k-points, bands at 4 k-points): 3 s on 4 vCPUs (Intel Xeon 6975P-C).", "Our DFT code, r²SCAN DFPT Γ-point phonons, permittivity and Born charges with their ground state (2 atoms, 7×7×7 k-mesh, 10×10×10 k-mesh for the density and further k-points of its own for the field's response): 12 s on 4 vCPUs (Intel Xeon 6975P-C).", "pydefect, finite-size charge corrections, 20 runs: 1 to 3 s each on 4 vCPUs (AMD EPYC), summing to 29 s.", "Its runs, timed or not, include those on the perfect crystal, and any on an element, but not those behind its hull of competing phases."]}}